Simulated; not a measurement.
{"formula": "BeTe", "space_group": "F-43m", "property": "Seebeck coefficient against doping and temperature", "of": {"carriers": "holes"}, "method": {"name": "Boltzmann equation at a constant relaxation time, on HSE06's bands with spin–orbit coupling, as our own script fitted them to its levels and r²SCAN's", "program": "The DFT code and BoltzTraP2 26.3.1", "known_error": "In our only tests with gaps over 1 eV in r²SCAN, on three oxides and TiCoSb, whose gaps reach 2.2 eV, it fell short of all 14 measured coefficients, typically by a third."}, "notes": ["BoltzTraP2 interpolated the bands from 147 k-points that symmetry leaves distinct, and misses further points near the edges by about 1 meV.", "Each mass is that of one parabolic band with as many holes and the same conductivity or Seebeck coefficient.", "While one sign of carrier conducts, the coefficient depends on how the relaxation time changes with energy, and not on its length. The second set of values has scattering in proportion to the density of states, which in doped crystals missed measurements by more, nearly always falling short, and sometimes had the wrong sign.", "The highest power factor is sought among the dopings of 10¹⁷ to 10²¹ per cm³ that give the coefficient the carriers' own sign, and leave the Fermi level within 0.5 eV of the gap.", "Doping only moves the Fermi level in the static crystal's bands, which is crude at 10²¹ per cm³. Phonon drag and polarons are left out, and whether the crystal can be so doped or so heated isn't calculated.", "The remaining notes are on the crystal's structure and ground state.", "The gap in r²SCAN is typically 20 to 30% too narrow, by our tests.", "With spin–orbit coupling a gap in r²SCAN is usually too narrow, so it needn't be nearer the real one than the gap without."], "structure": {"cell": {"a": 5.658}, "sites": [["Be", "4a", 0, 0, 0], ["Te", "4c", 0.25, 0.25, 0.25]], "relaxed_in": "r²SCAN", "starting_structure": "a calculated one from the Materials Project"}, "values": {"net_doping_per_cm3": [1e+18, 1e+19, 1e+20, 1e+21], "seebeck_coefficient_microvolt_per_K": {"300 K": [435, 242, 88, 26], "600 K": [530, 334, 156, 53], "900 K": [590, 393, 207, 78]}, "seebeck_coefficient_with_scattering_by_density_of_states_microvolt_per_K": {"300 K": [382, 193, 52, 9], "600 K": [472, 277, 104, 19], "900 K": [526, 329, 146, 32]}, "conductivity_over_relaxation_time_1e18_per_ohm_m_s": {"300 K": [0.073, 0.73, 6.7, 51], "600 K": [0.068, 0.68, 6.4, 51], "900 K": [0.064, 0.63, 6.1, 50]}, "fermi_level_below_the_valence_band_top_eV": {"300 K": [-0.07, 0.0, 0.11, 0.44], "600 K": [-0.19, -0.07, 0.09, 0.43], "900 K": [-0.34, -0.15, 0.05, 0.42]}, "conductivity_mass_in_electron_masses": {"300 K": [0.38, 0.39, 0.42, 0.55], "600 K": [0.41, 0.42, 0.44, 0.56], "900 K": [0.44, 0.44, 0.46, 0.56]}, "seebeck_mass_in_electron_masses": {"300 K": [0.63, 0.64, 0.66, 0.88], "600 K": [0.66, 0.67, 0.7, 0.89], "900 K": [0.71, 0.71, 0.73, 0.9]}, "highest_power_factor_over_relaxation_time_1e10_W_per_m_K2_s": {"300 K": 5.5, "600 K": 16, "900 K": 31}, "doping_at_that_power_factor_per_cm3": {"300 K": 5e+19, "600 K": 2e+20, "900 K": 4e+20}, "seebeck_coefficient_at_that_power_factor_microvolt_per_K": {"300 K": 130, "600 K": 121, "900 K": 112}, "gap_of_these_bands_eV": 2.38}, "ground_state": {"method": "r²SCAN", "program": "dft", "energy_above_hull_meV_per_atom": 0, "magnetic_order": "none"}, "notes_on_the_results": {"notes": ["The bands are r²SCAN's, corrected by a fit to HSE06's own levels at 58 k-points. Near the edges the fit misses a point that is left out of it by about 1 meV, on average.", "The bands have a gap of 2.39 eV, against a gap of 2.09 eV in r²SCAN with spin–orbit coupling.", "Within 0.3 eV of their top, the valence bands have maxima at Γ (one valley, shared by 2 bands)."]}, "run_times": {"this_property": ["r²SCAN+SOC single point with band energies, 5 runs (2 atoms, 6×6×6 k-mesh): from 5 s (bands at 10 k-points) to 10 s (bands at 85 k-points) on 4 vCPUs, summing to 37 s.", "Gaussian-process model of a hybrid's correction to the bands, 3 runs: 1 to 2 s each on 4 vCPUs (Intel Xeon), summing to 4 s.", "HSE06+SOC single point with band energies, 2 runs (2 atoms, 5×5×5 k-mesh, light settings): 53 s (bands at 28 k-points) and 1.8 min (bands at 20 k-points) on 16 vCPUs (AMD EPYC).", "BoltzTraP2, band interpolation and Boltzmann transport (2 atoms, 10 bands, 147 irreducible k-points): 21 s on 4 vCPUs (Intel Xeon).", "BoltzTraP2, band interpolation and search for valleys (2 atoms, 10 bands, 147 irreducible k-points): 40 s on 4 vCPUs (Intel Xeon).", "Together these used 49 vCPU-minutes."]}}